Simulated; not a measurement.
{"formula": "InPS4", "space_group": "I-4", "property": "the gap and the moments in a hybrid functional", "method": {"name": "a hybrid functional, starting from the crystal as relaxed in r²SCAN", "program": "dft", "settings": {"hybrid": "r2SCAN0"}, "run_in": "r²SCAN0", "as_run": ["The DFT code calculated the crystal as relaxed in r²SCAN, with no atom moved, in r²SCAN0, which has 25% exact exchange at every range, with the rest of exchange and correlation from r²SCAN."], "in_general": "Bands and any moments are made self-consistent in the hybrid from the ground state's magnetic order, with atoms held and without spin–orbit coupling. The less a crystal screens, the more exact exchange it needs. In our tests against 125 nonmagnetic solids' measured gaps, HSE06 was mostly nearer where PBE0 gave under 5 eV, which averaged 0.5 too wide. PBE0 was nearer above. Beyond 6.5 eV both fell short. The DFT code gives the levels and the moments, and our own scripts find the band edges among them."}, "notes": ["The DFT code calculated the crystal as relaxed in r²SCAN, with no atom moved, in r²SCAN0, which has 25% exact exchange at every range, with the rest of exchange and correlation from r²SCAN."], "values": {"band_gap_by_r²SCAN0_in_eV": 4.47}, "structure": {"cell": {"a": 5.757, "c": 9.043}, "sites": [["In", "2a", 0, 0, 0], ["P", "2c", 0, 0.5, 0.25], ["S", "8g", 0.1953, 0.2688, 0.3693]], "relaxed_in": "r²SCAN", "starting_structure": "a measured one from the Crystallography Open Database"}, "notes_on_the_results": {"notes": ["Band gap (r²SCAN0): 4.47 eV, indirect, from the zone-boundary point k = (0.5, 0.5, 0) to Γ. The least direct gap is 4.58 eV, at the zone-boundary point k = (0.5, 0.5, 0). r²SCAN's own gap is 2.87 eV, and its least direct gap is 2.93 eV. Here k is in the reciprocal axes of the conventional cell."]}, "run_times": {"this_calculation": ["r²SCAN0 single point with band energies (6 atoms, 4×4×4 k-mesh, bands at 1 k-point): 18 s on 16 vCPUs (AMD EPYC)."]}}